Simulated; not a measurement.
{"formula": "Fe4Ni3Pt", "space_group": "Pmma", "property": "magnetic ground state among collinear orders", "method": {"name": "r²SCAN", "program": "dft", "known_error": "On metals of V to Ni other than oxides and halides in our tests, it told rightly whether a magnet has a net moment or is an antiferromagnet in 82 of 96, made strong magnets' net moments 14% too large on average, and gave moments to 13 of 22 that have no magnetic order. Its competing phases and elements may have used any of our builds. Put on one zero, their energies agreed within 0.13 meV per atom in nine of ten, but about one magnetic run in fifty ended in another state."}, "notes": ["The moments are spins alone, and a site's is that within a sphere whose radius is about 0.4 of its atom's shortest bond.", "A label such as Fe1 counts that element's sites, in the structure's order.", "The values with spin–orbit coupling rest on a further run, with no atom moved and the spins started along c. All the others leave it out.", "Moments that are too large can reverse the polarisation's sign, as they do in iron.", "r²SCAN puts the magnetic metals Cr, Fe and Co too low in energy beside many of their compounds, so one that has been made can seem unstable, most of all where that element is among its competing phases.", "In our tests r²SCAN made most magnetic metals' net moments too large, a few by over half. A weak moment can be several times too large, and even a large one may not be real."], "caution": "Some of these results are doubtful; see the notes after them.", "structure": {"cell": {"a": 8.378, "b": 5.139, "c": 4.429}, "sites": [["Fe", "4g", 0, 0.2402, 0], ["Fe", "4k", 0.25, 0.2406, 0.3361], ["Ni", "2c", 0, 0, 0.5], ["Ni", "2e", 0.25, 0, 0.835], ["Ni", "2f", 0.25, 0.5, 0.8499], ["Pt", "2d", 0, 0.5, 0.5]], "relaxed_in": "r²SCAN", "starting_structure": "a calculated one from the Alexandria database"}, "values": {"magnetic_order": "ferromagnetic", "kind_of_order_is_decided_in_this_method": true, "net_moment_μB_per_formula_unit": 14.06, "magnetisation_T": 1.72, "site_moments_μB": {"Fe1": 2.99, "Fe2": 3.05, "Ni1": 0.76, "Ni2": 0.81, "Ni3": 0.79, "Pt": 0.34}, "spin_polarisation_at_fermi_level_percent": -57, "with_spin_orbit": {"sizes_of_spin_moments_μB": {"Fe": 3.02, "Ni": 0.8, "Pt": 0.35}, "net_spin_moment_μB_per_formula_unit": 14.13}, "without_it_on_the_same_k_points": {"sizes_of_spin_moments_μB": {"Fe": 3.03, "Ni": 0.8, "Pt": 0.35}, "net_spin_moment_μB_per_formula_unit": 14.15}, "list_of_orders": [{"order": "parallel spins", "energy_meV_per_magnetic_atom": 0}, {"order": "spins opposed in none of the Fe1–Fe1 pairs at 2.47 Å, 1/4 of the Fe1–Fe2 pairs at 2.57 Å, none of the Fe2–Fe2 pairs at 2.66 Å and 1/4 of the Fe1–Fe2 pairs at 3.61 Å", "energy_meV_per_magnetic_atom": 62}, {"order": "spins opposed in none of the Fe1–Fe1 pairs at 2.47 Å, none of the Fe1–Fe2 pairs at 2.57 Å, all of the Fe2–Fe2 pairs at 2.66 Å and none of the Fe1–Fe2 pairs at 3.61 Å", "energy_meV_per_magnetic_atom": 70}, {"order": "spins opposed in all of the Fe1–Fe1 pairs at 2.47 Å, none of the Fe1–Fe2 pairs at 2.57 Å, none of the Fe2–Fe2 pairs at 2.66 Å and none of the Fe1–Fe2 pairs at 3.61 Å", "energy_meV_per_magnetic_atom": 121}]}, "ground_state": {"method": "r²SCAN", "program": "dft", "energy_above_hull_meV_per_atom": 40}, "notes_on_the_results": {"notes": ["By their coarse meshes of k-points, the list's energies can be several meV off.", "The polarisation is averaged over about 0.1 eV, and is negative since it favours the minority spin.", "This is the lowest state found from 35 collinear starts. The list's distances and energies, per Fe or Ni atom, are from rougher runs with fewer k-points, on the structure relaxed from parallel spins. With the two compared states relaxed and with the full k-points, the best other state lies 56 meV per Fe or Ni atom higher. The list leaves out further states, from +80 up."]}}